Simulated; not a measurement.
{"formula": "C20H14F4N4O2", "space_group": "P-1", "property": "refractive index and optical absorption", "method": {"name": "r²SCAN+rVV10 by independent particles, moved to HSE06's gap, without excitons, local fields, phonons or spin–orbit coupling", "program": "dft", "known_error": "In our tests on three crystals of molecules or rare-gas atoms the refractive index was 6 to 9% too high, partly because their relaxed cells are denser than the measured ones."}, "notes": ["Local fields, which are strong in a molecule or a molecular ion, would lower the index most along its bonds, and can halve the birefringence, though they hardly changed a carbonate's.", "The onsets rest on HSE06's gap, which is too narrow in such crystals, and leave out excitons, which lower a real edge and so take back much of that error, or reverse it. In our two tests, that gap lay 0.3 and 0.4 eV above the measured edge of absorption.", "The remaining notes are on the crystal's structure and ground state.", "In a crystal of molecules, the gap in r²SCAN+rVV10 was typically 35 to 45% narrower than by G₀W₀ in our tests."], "structure": {"cell": {"a": 5.337, "b": 7.053, "c": 10.959, "alpha": 88.44, "beta": 85.87, "gamma": 78.34}, "sites": [["C", "2i", 0.0193, 0.1755, 0.4353], ["C", "2i", 0.0563, 0.7369, 0.9672], ["C", "2i", 0.0451, 0.3541, 0.3601], ["C", "2i", 0.0806, 0.1739, 0.7946], ["C", "2i", 0.1258, 0.6882, 0.8351], ["C", "2i", 0.1716, 0.7387, 0.1732], ["C", "2i", 0.1988, 0.8424, 0.4921], ["C", "2i", 0.216, 0.0131, 0.4297], ["C", "2i", 0.2433, 0.6976, 0.0511], ["C", "2i", 0.2523, 0.1336, 0.8861], ["H", "2i", 0.1257, 0.5333, 0.622], ["H", "2i", 0.1455, 0.1359, 0.701], ["H", "2i", 0.2143, 0.4059, 0.3843], ["H", "2i", 0.2559, 0.2843, 0.1889], ["H", "2i", 0.3128, 0.7022, 0.241], ["H", "2i", 0.4395, 0.6385, 0.0204], ["H", "2i", 0.4488, 0.0589, 0.8659], ["O", "2i", 0.3502, 0.6514, 0.792], ["N", "2i", 0.0767, 0.313, 0.2309], ["N", "2i", 0.1884, 0.1812, 0.0027], ["F", "2i", 0.3998, 0.6936, 0.4809], ["F", "2i", 0.4312, 1.0211, 0.3604]], "relaxed_in": "r²SCAN+rVV10", "starting_structure": "a measured one from the Crystallography Open Database"}, "values": {"refractive_index_at_long_wavelengths": 1.76, "electronic_permittivity": 3.11, "refractive_index_at_589_nm": 1.8, "refractive_index_at_589_nm_by_polarisation": {"at 14° from b": 1.63, "at 32° from c": 1.85, "at 42° from a": 1.93}, "birefringence_at_long_wavelengths": 0.277, "birefringence_at_589_nm": 0.301, "abbe_number": 27, "onset_of_direct_absorption_at_1_per_μm_eV": 4.83, "onset_above_band_gap_eV": 0.26, "onset_of_direct_absorption_at_10_per_μm_eV": 5.1, "direct_absorption_at_589_nm_per_μm": 0, "efficiency_of_an_ideal_solar_cell_0.5_μm_thick_by_direct_absorption_percent": 0.0}, "ground_state": {"method": "r²SCAN+rVV10", "program": "dft", "energy_above_hull_meV_per_atom": 302, "magnetic_order": "none"}, "notes_on_the_results": {"notes": ["Every transition is moved up by 1.11 eV, which makes the least direct gap 4.72 eV, as in HSE06. The band gap in HSE06 is 4.57 eV, and without phonons nothing is absorbed between the two.", "The transition across r²SCAN+rVV10's least direct gap, at Γ, is forbidden or nearly so: its Kane energy 2|p|²/m is under 0.01 eV. The first transition at that point whose mean Kane energy is 1 eV or more lies 0.79 eV higher.", "The polarisations' onsets lie close together: their spread, from where one reaches 1 per μm to where all do, is 0.07 eV.", "Up to 12 eV, the mean ε₂, smoothed by 0.1 eV, has peaks of 3.8 at 5.5 eV, 6.6 at 6.5 eV, 2.4 at 6.9 eV and 1.1 at 8.4 eV."]}, "run_times": {"this_property": ["HSE06 single point with band energies (44 atoms, 18 k-points, bands at 7 k-points): 26 s on 16 vCPUs (AMD EPYC).", "r²SCAN+rVV10 single point with independent-particle optics (44 atoms, 48 k-points, 12-point k-mesh for the optics, 179 bands, k·p interpolation between the k-points): 24 s on 16 vCPUs (Intel Xeon).", "r²SCAN+rVV10 single point with independent-particle optics (44 atoms, 48 k-points, 1 k-point for the optics, 65 empty bands): 20 s on 16 vCPUs (AMD EPYC).", "Together these used 19 vCPU-minutes."]}}